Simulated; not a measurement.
{"formula": "K2BeS2", "space_group": "Ibam", "property": "Bader charges", "method": {"name": "r²SCAN, with Bader's analysis of the density", "program": "our DFT code", "known_error": "In our tests on over 100 crystals, our DFT code's and VASP's mean charges of an element differed by 0.01 e in the median, and by about 0.3 e at most, in perchlorates, where our DFT code's match a calculation with all the electrons."}, "notes": ["A Bader charge is not an oxidation state: in a salt it's usually smaller, and in an alloy it also counts how the atoms share the space.", "Our own script averages the atoms' charges, and gives any maximum of the density on a bond between two like atoms of a non-metal or metalloid to those atoms.", "The remaining notes are on the crystal's structure and ground state.", "The gap in r²SCAN is typically 20 to 30% too narrow, by our tests."], "values": {"mean_charges_e": {"K": 0.8, "Be": 1.67, "S": -1.64}, "mean_basin_volumes_Å3": {"K": 21.5, "Be": 2.1, "S": 36.2}}, "structure": {"cell": {"a": 6.559, "b": 12.436, "c": 5.769}, "sites": [["K", "8j", 0.1683, 0.3538, 0], ["Be", "4a", 0, 0, 0.25], ["S", "8j", 0.1701, 0.0943, 0]], "relaxed_in": "r²SCAN", "starting_structure": "a calculated one, made by putting other elements into a structure from the Materials Project or the Crystallography Open Database and relaxing it with the learned potential PET-OMat"}, "ground_state": {"method": "r²SCAN", "program": "our DFT code", "energy_above_hull_meV_per_atom": 0, "magnetic_order": "none"}, "run_times": {"this_property": ["Our DFT code, r²SCAN single point with Bader charges (10 atoms, 160 k-points): 19 s on 4 vCPUs (Intel Xeon)."]}}